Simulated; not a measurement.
{"formula": "SrMg5P4", "space_group": "P-3m1", "property": "relaxed structure and formation energy", "method": {"name": "r²SCAN", "program": "dft", "known_error": "On compounds other than oxides and halides in our tests, it missed measured formation enthalpies by 0.06 eV per atom and volumes by 1.6% on average. Its competing phases and elements may have used one too. Put on one zero, their energies agreed within 0.13 meV per atom in nine of ten, but about one magnetic run in fifty ended in another state."}, "notes": ["A learned potential took the relaxation's first steps, and DFT finished it. No distortion of lower symmetry was looked for, except any that an order of spins or orbitals brings, so the crystal may be unstable against one.", "The hull is built from a list of measured and predicted phases of these elements, in the same method. Most of those were relaxed by a learned potential and then loosely by DFT, which in a few left the potential's cell as it was.", "A label such as Mg1 counts that element's sites, in the structure's order.", "The formation energy is relative to fcc Sr (ferromagnetic in r²SCAN, unlike the real metal; the moments lower that metal by about 8 meV per Sr atom), hcp Mg and black P (measured enthalpies usually start from red P or else from white P, which lies higher).", "Our list of phases has no other structure of this formula, so none was compared.", "The gap in r²SCAN is typically 20 to 30% too narrow, by our tests."], "values": {"formation_energy_eV_per_atom": -0.964, "energy_above_hull_meV_per_atom": 25, "cohesive_energy_eV_per_atom": 3.35, "band_gap_eV": 1.61, "gap_is_direct": false, "least_direct_gap_eV": 2.4, "density_g_per_cm3": 2.6, "volume_Å3_per_atom": 21.29, "magnetic_order": "none", "dimensions_of_bonding": 3, "is_polar": false, "nearest_neighbours_Å": {"Mg–P": 2.55, "Sr–P": 3.12}, "neighbours": {"Sr": "6 P at 3.12 Å [SrP₆ octahedron, angles 85 to 95°]", "Mg1": "6 P at 2.88 Å [MgP₆ octahedron, angles 86 to 94°]", "Mg2": "4 P (3 at 2.56 and 1 at 2.65 Å) [MgP₄ tetrahedron]", "Mg3": "4 P (3 at 2.55 and 1 at 2.66 Å) [MgP₄ tetrahedron]", "P1": "7 Mg (3 at 2.55, 1 at 2.65 and 3 at 2.88 Å)", "P2": "4 Mg (3 at 2.56 and 1 at 2.66 Å) and 3 Sr at 3.12 Å"}, "shortest_distances_of_other_pairs_Å": {"Mg–Mg": 3.08, "Sr–Mg": 3.65}, "lowest_mixture_of_other_formulas": [{"formula": "Mg3P2", "space_group": "Ia-3", "share_of_atoms": 0.5, "formation_energy_eV_per_atom": -0.824, "structure_is_from": "the Materials Project"}, {"formula": "SrMg2P2", "space_group": "P-3m1", "share_of_atoms": 0.5, "formation_energy_eV_per_atom": -1.155, "structure_is_by_analogy": true}], "energy_above_that_mixture_meV_per_atom": 25}, "structure": {"cell": {"a": 4.221, "c": 13.795}, "sites": [["Sr", "1a", 0, 0, 0], ["Mg", "1b", 0, 0, 0.5], ["Mg", "2d", "1/3", "2/3", 0.1974], ["Mg", "2d", "1/3", "2/3", 0.666], ["P", "2d", "1/3", "2/3", 0.3894], ["P", "2d", "1/3", "2/3", 0.8585]], "relaxed_in": "r²SCAN", "before_relaxation": {"source": "a calculated one, made by putting other elements into a structure from the Materials Project or the Crystallography Open Database and relaxing it with the learned potential PET-OMat", "space_group": "P-3m1", "cell": {"a": 4.242, "c": 13.805}, "sites": [["Sr", "1a", 0, 0, 0], ["Mg", "1b", 0, 0, 0.5], ["Mg", "2d", "1/3", "2/3", 0.1973], ["Mg", "2d", "1/3", "2/3", 0.6658], ["P", "2d", "1/3", "2/3", 0.3906], ["P", "2d", "1/3", "2/3", 0.8585]]}}, "notes_on_the_results": {"notes": ["Through its 6 P, Sr shares edges with 6 Sr and 6 Mg, and corners with 12 Mg. Through its 6 P, Mg1 shares edges with 12 Mg, and corners with 12 Mg (Mg–P–Mg 122 to 165°). Through its 4 P, Mg2 shares edges with 3 Sr and 3 Mg, and corners with 3 Sr and 9 Mg (Mg–P–Mg 111 to 122°). Through its 4 P, Mg3 shares edges with 6 Mg, and corners with 3 Sr and 9 Mg (Mg–P–Mg 111 to 165°).", "No moments survive from a start with parallel spins.", "The band gap is indirect, from Γ to L. The least direct gap lies at L."]}, "run_times": {"relaxation_and_ground_state": ["r²SCAN single point, 2 runs (10 atoms): 4 s (72 k-points, spin-polarised) and 8 s (225 k-points) on 4 vCPUs.", "r²SCAN relaxation (10 atoms, 72 k-points, 4 steps): 5 s on 4 vCPUs (AMD EPYC 9R05).", "r²SCAN single point with band energies, 3 runs (10 atoms, 72 k-points): from 8 s (bands at 27 k-points) to 15 s (bands at 60 k-points) on 4 vCPUs (AMD EPYC), summing to 32 s.", "Together these used 3.3 vCPU-minutes."]}}